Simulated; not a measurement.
{"material": "amorphous SiO₂ on monolayer MoSe₂", "family": "amorphous insulators on monolayer channels", "design": {"channel": "MoSe2", "host": "Si", "guest": null, "share": 0.1, "nitrogen": 0}, "what": "one periodic stack of amorphous SiO₂ and monolayer MoSe₂, with two interfaces", "formula": "Mo12H8O96Se24Si46", "method": "A stack is periodic, with one perfect trigonal prismatic sheet of 12 formula units between the two faces of a film of the insulator. The film was melted and quenched alone by the learned potential PET-MAD, with every mass set to 25 u, and four hydrogens on each face, which extra anions balance (two H₂O in an oxide). Restraints kept it within 21 Å, the anions apart, and each hydrogen on an anion near its face. That potential, with D3's dispersion, laid the sheet on the film and set the stack's height. Then r²SCAN+rVV10 relaxed its atoms for up to about eight steps at Γ, and r²SCAN at one other k-point lined up the sheet and the film's middle by the potentials at their atoms. The insulator's edges are medians over 6 cells of the glass alone, which PET-MAD quenched and r²SCAN relaxed. They are from PBE0 with 1/ε∞ of exact exchange, in one snapshot of PET-MAD's zero-point and 300 K vibrations. The sheet is cut from the 2H crystal, as r²SCAN+rVV10 relaxes that. Its edges are the free sheet's in HSE06, each moved as spin–orbit coupling moves r²SCAN's. The code is our DFT code, but for the crystal, the spin–orbit shifts and the glass's ε∞, which are VASP's.", "check_against_measurements": {"summary": "This method failed its check, against 20 barriers for holes by photoemission on MoS₂ and WS₂ of one or more layers. A change of insulator was 1.31 eV off (root mean square), where 0.5 was allowed and predicting no change gives 1.28. The values were 1.0 eV off, and the worst, one each of TiO₂ and ZnO, 2.5 eV. Three changes of channel on silica were 0.95 eV off, against 0.57. Six conduction edges by internal photoemission were from 0.4 eV too low to 1.4 eV too high. These figures are from before hydrogen was tethered to the anions in the melt. The channel's gap, which the barrier for electrons subtracts, is unchecked, as are the density, the permittivity and the bonds.", "properties": {}}, "caveats": ["The barriers rest on the dipoles of the film's faces, which the potential and the assumed amount of hydrogen set, and the standard errors leave that out. The potential feels no long-range field, and nothing keeps a film unpolarised. So a stack's barriers are for the film's middle, between faces whose own can differ by 2 eV. An insulator that is grown on a sheet may meet it quite differently, and its screening of the sheet's gap isn't included.", "A stack has a gap if r²SCAN gives it over 0.3 eV at its one k-point. The others are averaged in, and the mean is unsound if they are the majority.", "By our own rule, a cell is partly crystallised if its cations' strongest Bragg peak is over half a perfect crystal's. Glassy ones have 0.15 to 0.4 of it, and some lie between.", "The hybrid's gaps of these glasses can miss those of real films by about 2 eV either way. Silica's is 9.9 eV against a measured 8.9 (Afanas'ev and Stesmans, 2000).", "The quick quench leaves defects in some films, such as molecules of water, or silicon with under four anions."], "this_stack": {"electron_barrier_ev": 2.402, "hole_barrier_ev": 5.628, "r2scan_gap_at_one_k_point_ev": 2.003}, "mean_of_all_stacks": {"electron_barrier_ev": 2.785, "hole_barrier_ev": 5.245, "percent_with_a_gap": 93.75}, "partly_crystallised": false, "strongest_bragg_peak_of_the_cations": 0.184, "closest_pair_across_without_hydrogen": {"atoms": "Se–O", "angstrom": 3.01}, "hydrogens_on_no_anion": 0, "oxygens_with_two_or_more_hydrogens": 2, "silicons_with_under_four_anions": 2, "quench_ps": 13.8, "structure_from_learned_potential": {"lattice_angstrom": [[11.46, 0.0, 0.0], [-5.73, 9.924, 0.0], [0.0, 0.0, 27.556]], "sites_fractional": [["Mo", 0.1746, 0.6793, 0.0631], ["Se", 0.8418, 0.3473, 0.0027], ["Se", 0.8422, 0.3453, 0.1228], ["Mo", 0.3424, 0.0129, 0.0627], ["Se", 0.0072, 0.6781, 0.0032], ["Se", 0.0086, 0.6801, 0.1233], ["Mo", 0.1758, 0.1799, 0.0619], ["Se", 0.8414, 0.8444, 0.0022], ["Se", 0.844, 0.8471, 0.1218], ["Mo", 0.3418, 0.5134, 0.0638], ["Se", 0.0093, 0.1802, 0.0017], ["Se", 0.0096, 0.1795, 0.1215], ["Mo", 0.5088, 0.8465, 0.0625], ["Se", 0.1759, 0.5133, 0.0029], ["Se", 0.1741, 0.5123, 0.1233], ["Mo", 0.508, 0.3455, 0.0643], ["Se", 0.1759, 0.0128, 0.0022], ["Se", 0.1756, 0.0134, 0.1218], ["Mo", 0.6754, 0.6794, 0.0633], ["Se", 0.3444, 0.3493, 0.004], ["Se", 0.3395, 0.3451, 0.1235], ["Mo", 0.8429, 0.0129, 0.0619], ["Se", 0.5084, 0.6787, 0.003], ["Se", 0.5092, 0.6812, 0.1231], ["Mo", 0.6755, 0.1803, 0.0626], ["Se", 0.341, 0.8455, 0.0026], ["Se", 0.3423, 0.8462, 0.1229], ["Mo", 0.8415, 0.5125, 0.0635], ["Se", 0.5083, 0.1809, 0.003], ["Se", 0.5087, 0.1779, 0.1234], ["Mo", 0.009, 0.8457, 0.0623], ["Se", 0.6733, 0.511, 0.0043], ["Se", 0.6752, 0.5135, 0.124], ["Mo", 0.0086, 0.3463, 0.0624], ["Se", 0.6754, 0.0135, 0.0023], ["Se", 0.6762, 0.0135, 0.1218], ["Si", 0.7126, 0.0192, 0.782], ["O", 0.6415, 0.4667, 0.7037], ["O", 0.9316, 0.8311, 0.7994], ["Si", 0.0004, 0.5515, 0.4904], ["O", 0.3413, 0.214, 0.2875], ["O", 0.075, 0.2515, 0.8625], ["Si", 0.3825, 0.6996, 0.5894], ["O", 0.1834, 0.4763, 0.8014], ["O", 0.2087, 0.3292, 0.6089], ["O", 0.6392, 0.7894, 0.4757], ["Si", 0.2733, 0.4681, 0.3707], ["Si", 0.7257, 0.5313, 0.4806], ["Si", 0.7428, 0.6295, 0.6946], ["Si", 0.5875, 0.9333, 0.6509], ["O", 0.0123, 0.597, 0.8946], ["Si", 0.0863, 0.9238, 0.8163], ["O", 0.5111, 0.3296, 0.3602], ["O", 0.999, 0.3229, 0.5597], ["O", 0.518, 0.8641, 0.702], ["O", 0.9081, 0.6912, 0.6922], ["O", 0.0362, 0.2427, 0.763], ["Si", 0.2285, 0.0845, 0.4597], ["O", 0.5886, 0.1717, 0.4703], ["Si", 0.1785, 0.1883, 0.863], ["O", 0.0039, 0.105, 0.5758], ["Si", 0.3099, 0.6253, 0.8113], ["O", 0.5521, 0.1752, 0.3018], ["O", 0.3437, 0.0612, 0.3598], ["Si", 0.0015, 0.2476, 0.2577], ["O", 0.4406, 0.1964, 0.5381], ["O", 0.179, 0.3066, 0.3813], ["O", 0.3957, 0.4069, 0.6778], ["O", 0.9124, 0.676, 0.2909], ["O", 0.4319, 0.9172, 0.3196], ["Si", 0.0842, 0.1431, 0.3792], ["Si", 0.0209, 0.8224, 0.6595], ["O", 0.6899, 0.5836, 0.3473], ["O", 0.44, 0.6959, 0.5365], ["O", 0.9408, 0.227, 0.3125], ["O", 0.6215, 0.4947, 0.4349], ["O", 0.0139, 0.4221, 0.4753], ["O", 0.8815, 0.132, 0.2247], ["Si", 0.0498, 0.2522, 0.5994], ["O", 0.1324, 0.0037, 0.2425], ["O", 0.6801, 0.6531, 0.8225], ["Si", 0.7548, 0.9917, 0.2467], ["O", 0.3597, 0.9579, 0.7318], ["O", 0.3901, 0.2019, 0.7195], ["O", 0.1599, 0.8415, 0.317], ["O", 0.7997, 0.338, 0.6367], ["O", 0.8567, 0.5187, 0.467], ["O", 0.4365, 0.6076, 0.8244], ["O", 0.0355, 0.5541, 0.3291], ["Si", 0.5574, 0.4774, 0.3814], ["O", 0.6328, 0.0233, 0.2567], ["Si", 0.4769, 0.3722, 0.7179], ["O", 0.2611, 0.7999, 0.3901], ["O", 0.6803, 0.1853, 0.5608], ["O", 0.7371, 0.8036, 0.5652], ["O", 0.4531, 0.418, 0.5824], ["O", 0.9941, 0.5741, 0.5486], ["O", 0.1406, 0.8244, 0.837], ["O", 0.1895, 0.0146, 0.7746], ["O", 0.0441, 0.5196, 0.6429], ["Si", 0.0816, 0.6285, 0.5987], ["Si", 0.5148, 0.8061, 0.4945], ["O", 0.1246, 0.0628, 0.4175], ["O", 0.9328, 0.8828, 0.6348], ["O", 0.1381, 0.2384, 0.2523], ["O", 0.7283, 0.7256, 0.7351], ["Si", 0.0242, 0.0788, 0.519], ["O", 0.5708, 0.2916, 0.6147], ["Si", 0.7736, 0.8225, 0.6219], ["O", 0.2646, 0.688, 0.8568], ["O", 0.7652, 0.5677, 0.9002], ["O", 0.9224, 0.088, 0.3865], ["O", 0.2483, 0.2712, 0.8117], ["O", 0.3719, 0.2311, 0.4533], ["O", 0.6114, 0.0855, 0.6486], ["O", 0.784, 0.0733, 0.7278], ["Si", 0.2764, 0.0374, 0.7254], ["Si", 0.4445, 0.1567, 0.4821], ["O", 0.0469, 0.4035, 0.2475], ["O", 0.5772, 0.9599, 0.5128], ["Si", 0.5231, 0.5301, 0.8195], ["O", 0.3359, 0.7275, 0.767], ["O", 0.2369, 0.5018, 0.3159], ["O", 0.8946, 0.9514, 0.4965], ["O", 0.1555, 0.95, 0.6852], ["O", 0.4048, 0.5145, 0.221], ["O", 0.0952, 0.025, 0.8588], ["O", 0.6818, 0.6487, 0.2525], ["O", 0.7468, 0.906, 0.8014], ["Si", 0.6647, 0.1206, 0.508], ["O", 0.242, 0.5581, 0.4077], ["Si", 0.4363, 0.1967, 0.3274], ["Si", 0.1796, 0.1342, 0.2765], ["O", 0.7195, 0.9193, 0.6425], ["O", 0.2334, 0.6756, 0.5831], ["Si", 0.3624, 0.4352, 0.6235], ["Si", 0.0614, 0.6901, 0.2988], ["Si", 0.9368, 0.371, 0.6625], ["Si", 0.3006, 0.9054, 0.3473], ["Si", 0.1343, 0.318, 0.808], ["Si", 0.1233, 0.5229, 0.2876], ["O", 0.3849, 0.5858, 0.6231], ["O", 0.5086, 0.4414, 0.8675], ["Si", 0.5292, 0.3398, 0.5652], ["Si", 0.9684, 0.2839, 0.5024], ["O", 0.8026, 0.175, 0.8035], ["O", 0.1466, 0.6588, 0.2569], ["O", 0.802, 0.9669, 0.3006], ["O", 0.6914, 0.0796, 0.3496], ["Si", 0.1318, 0.6983, 0.8648], ["Si", 0.7591, 0.6386, 0.296], ["O", 0.4757, 0.8485, 0.6105], ["Si", 0.7653, 0.8078, 0.508], ["O", 0.4812, 0.4405, 0.7704], ["Si", 0.4374, 0.879, 0.7468], ["O", 0.7921, 0.6883, 0.4936], ["O", 0.4072, 0.7766, 0.4529], ["Si", 0.5773, 0.0482, 0.3073], ["O", 0.8147, 0.1738, 0.4888], ["Si", 0.2586, 0.6973, 0.4302], ["O", 0.0735, 0.7565, 0.6193], ["O", 0.6473, 0.4376, 0.5272], ["O", 0.1361, 0.6725, 0.4661], ["O", 0.0548, 0.2127, 0.4878], ["Si", 0.7744, 0.7836, 0.7891], ["O", 0.2879, 0.2279, 0.9052], ["Si", 0.8891, 0.2224, 0.7514], ["Si", 0.8356, 0.0874, 0.3402], ["O", 0.6963, 0.6701, 0.6447], ["O", 0.0992, 0.0864, 0.3271], ["O", 0.4325, 0.5065, 0.3752], ["Si", 0.6613, 0.2191, 0.6159], ["O", 0.3152, 0.006, 0.4685], ["O", 0.9106, 0.3526, 0.7211], ["O", 0.7118, 0.8659, 0.212], ["O", 0.979, 0.2576, 0.6494], ["O", 0.5529, 0.9634, 0.7875], ["O", 0.1532, 0.0623, 0.5114], ["H", 0.1526, 0.0167, 0.2081], ["H", 0.7012, 0.7811, 0.2263], ["H", 0.3456, 0.4422, 0.2422], ["H", 0.4937, 0.5541, 0.2355], ["H", 0.7785, 0.6325, 0.8753], ["H", 0.5966, 0.4697, 0.8833], ["H", 0.8491, 0.5643, 0.9003], ["H", 0.3732, 0.3094, 0.8968]]}, "structure_after_r2scan": {"lattice_angstrom": [[11.46, 0.0, 0.0], [-5.73, 9.924, 0.0], [0.0, 0.0, 27.556]], "sites_fractional": [["Mo", 0.2247, 0.7238, 0.0609], ["Se", 0.8907, 0.3908, 0.0004], ["Se", 0.8916, 0.3907, 0.1214], ["Mo", 0.3921, 0.0571, 0.0615], ["Se", 0.0584, 0.724, 0.0004], ["Se", 0.0584, 0.7236, 0.1215], ["Mo", 0.2252, 0.2244, 0.061], ["Se", 0.8913, 0.8902, 0.0008], ["Se", 0.893, 0.8913, 0.1214], ["Mo", 0.3906, 0.557, 0.0609], ["Se", 0.0582, 0.2238, 0.0007], ["Se", 0.0585, 0.2249, 0.121], ["Mo", 0.5576, 0.89, 0.0609], ["Se", 0.2244, 0.5572, 0.0003], ["Se", 0.2241, 0.557, 0.1214], ["Mo", 0.5583, 0.391, 0.0618], ["Se", 0.2252, 0.0566, 0.0013], ["Se", 0.2247, 0.0573, 0.1211], ["Mo", 0.7247, 0.7247, 0.0617], ["Se", 0.3927, 0.3914, 0.0014], ["Se", 0.3908, 0.391, 0.1218], ["Mo", 0.8917, 0.0573, 0.0611], ["Se", 0.5582, 0.7235, 0.0007], ["Se", 0.5556, 0.7224, 0.1211], ["Mo", 0.7248, 0.2243, 0.061], ["Se", 0.3914, 0.8909, 0.0007], ["Se", 0.3914, 0.8897, 0.1216], ["Mo", 0.8917, 0.5574, 0.0611], ["Se", 0.5578, 0.2245, 0.0011], ["Se", 0.5587, 0.224, 0.1218], ["Mo", 0.058, 0.8899, 0.061], ["Se", 0.7245, 0.5586, 0.0017], ["Se", 0.7257, 0.558, 0.122], ["Mo", 0.0578, 0.391, 0.0607], ["Se", 0.7249, 0.0573, 0.0007], ["Se", 0.7239, 0.0568, 0.1208], ["Si", 0.6945, 0.0075, 0.7832], ["O", 0.6246, 0.455, 0.7068], ["O", 0.9132, 0.8212, 0.8016], ["Si", 0.9987, 0.5451, 0.4922], ["O", 0.3379, 0.2033, 0.2894], ["O", 0.0486, 0.2462, 0.8603], ["Si", 0.3783, 0.6966, 0.5891], ["O", 0.1646, 0.4678, 0.7982], ["O", 0.2023, 0.3355, 0.6064], ["O", 0.6315, 0.7793, 0.4773], ["Si", 0.2681, 0.4554, 0.3717], ["Si", 0.7216, 0.5237, 0.4815], ["Si", 0.7264, 0.6177, 0.6976], ["Si", 0.5778, 0.9262, 0.652], ["O", 0.9714, 0.5577, 0.883], ["Si", 0.0661, 0.9152, 0.8206], ["O", 0.5053, 0.3154, 0.3629], ["O", 0.9803, 0.3065, 0.5612], ["O", 0.4966, 0.8538, 0.7009], ["O", 0.8918, 0.6789, 0.6944], ["O", 0.0166, 0.2322, 0.7611], ["Si", 0.2186, 0.073, 0.4603], ["O", 0.5805, 0.1658, 0.4699], ["Si", 0.1521, 0.1838, 0.8643], ["O", 0.0038, 0.0992, 0.579], ["Si", 0.2879, 0.6159, 0.8116], ["O", 0.5472, 0.1633, 0.303], ["O", 0.3383, 0.048, 0.3612], ["Si", 0.0008, 0.2409, 0.2578], ["O", 0.4319, 0.1866, 0.5383], ["O", 0.1744, 0.2935, 0.3823], ["O", 0.3829, 0.3959, 0.6762], ["O", 0.9065, 0.6619, 0.2907], ["O", 0.4267, 0.905, 0.32], ["Si", 0.0777, 0.1306, 0.3787], ["Si", 0.005, 0.8107, 0.6623], ["O", 0.6815, 0.5681, 0.3458], ["O", 0.4211, 0.6885, 0.5341], ["O", 0.9386, 0.2191, 0.3128], ["O", 0.6208, 0.4884, 0.4351], ["O", 0.0071, 0.4127, 0.4775], ["O", 0.8811, 0.127, 0.2248], ["Si", 0.0424, 0.2465, 0.6006], ["O", 0.1321, 0.9967, 0.2418], ["O", 0.6577, 0.6412, 0.8246], ["Si", 0.7545, 0.9856, 0.2456], ["O", 0.3439, 0.9512, 0.7326], ["O", 0.369, 0.1931, 0.7223], ["O", 0.1539, 0.8319, 0.3164], ["O", 0.7945, 0.3295, 0.6335], ["O", 0.8564, 0.5168, 0.4689], ["O", 0.4141, 0.599, 0.8264], ["O", 0.0332, 0.5446, 0.3285], ["Si", 0.5535, 0.4661, 0.3815], ["O", 0.6302, 0.0137, 0.2567], ["Si", 0.4582, 0.3634, 0.7194], ["O", 0.2487, 0.7833, 0.389], ["O", 0.6683, 0.1714, 0.5604], ["O", 0.7176, 0.7906, 0.5679], ["O", 0.4456, 0.4093, 0.5814], ["O", 0.9929, 0.5684, 0.5506], ["O", 0.1146, 0.8162, 0.8451], ["O", 0.1729, 0.0005, 0.7787], ["O", 0.0348, 0.5119, 0.6455], ["Si", 0.0748, 0.6222, 0.6017], ["Si", 0.5056, 0.7975, 0.4926], ["O", 0.1141, 0.0489, 0.4183], ["O", 0.9168, 0.8684, 0.6357], ["O", 0.1365, 0.2301, 0.2536], ["O", 0.7131, 0.7156, 0.7373], ["Si", 0.0176, 0.0694, 0.522], ["O", 0.563, 0.2826, 0.6146], ["Si", 0.7573, 0.8089, 0.6245], ["O", 0.2372, 0.6761, 0.8557], ["O", 0.7091, 0.4669, 0.8913], ["O", 0.9166, 0.0773, 0.3863], ["O", 0.2252, 0.2612, 0.8121], ["O", 0.3607, 0.2208, 0.4542], ["O", 0.6049, 0.0796, 0.6495], ["O", 0.764, 0.0594, 0.7284], ["Si", 0.2574, 0.0279, 0.7288], ["Si", 0.4351, 0.1474, 0.4822], ["O", 0.0476, 0.3967, 0.2477], ["O", 0.5664, 0.9511, 0.5104], ["Si", 0.4999, 0.5209, 0.8206], ["O", 0.3175, 0.7188, 0.7669], ["O", 0.2325, 0.4917, 0.3182], ["O", 0.8849, 0.9408, 0.5017], ["O", 0.1356, 0.9395, 0.6887], ["O", 0.3812, 0.5543, 0.2287], ["O", 0.0708, 0.0206, 0.8602], ["O", 0.6768, 0.6418, 0.2521], ["O", 0.7285, 0.8951, 0.8031], ["Si", 0.655, 0.1115, 0.5069], ["O", 0.2348, 0.5427, 0.4098], ["Si", 0.4318, 0.1841, 0.329], ["Si", 0.177, 0.1248, 0.2767], ["O", 0.7089, 0.9088, 0.6462], ["O", 0.2287, 0.6724, 0.589], ["Si", 0.3573, 0.4318, 0.6221], ["Si", 0.057, 0.6795, 0.298], ["Si", 0.9261, 0.3617, 0.6632], ["Si", 0.2941, 0.8926, 0.3469], ["Si", 0.1132, 0.3098, 0.8065], ["Si", 0.1246, 0.5159, 0.2874], ["O", 0.3899, 0.586, 0.6217], ["O", 0.4772, 0.4229, 0.8659], ["Si", 0.5217, 0.3303, 0.565], ["Si", 0.9577, 0.2724, 0.5034], ["O", 0.7839, 0.1642, 0.8035], ["O", 0.1479, 0.6523, 0.2573], ["O", 0.8007, 0.9601, 0.2998], ["O", 0.6865, 0.0677, 0.3497], ["Si", 0.0997, 0.678, 0.8642], ["Si", 0.753, 0.6258, 0.2946], ["O", 0.477, 0.8469, 0.6079], ["Si", 0.7542, 0.7969, 0.5112], ["O", 0.4577, 0.4381, 0.7694], ["Si", 0.4193, 0.8695, 0.7469], ["O", 0.7829, 0.6783, 0.4976], ["O", 0.4059, 0.7691, 0.4485], ["Si", 0.5725, 0.036, 0.3071], ["O", 0.8051, 0.1645, 0.4879], ["Si", 0.253, 0.6849, 0.4293], ["O", 0.0614, 0.7471, 0.6224], ["O", 0.6412, 0.4256, 0.5271], ["O", 0.1364, 0.6632, 0.4681], ["O", 0.0454, 0.2017, 0.4904], ["Si", 0.7555, 0.7713, 0.7921], ["O", 0.2561, 0.2291, 0.9082], ["Si", 0.8682, 0.2096, 0.7514], ["Si", 0.8317, 0.0785, 0.3395], ["O", 0.68, 0.6569, 0.6472], ["O", 0.0948, 0.0739, 0.3272], ["O", 0.4273, 0.4941, 0.377], ["Si", 0.6533, 0.2098, 0.6151], ["O", 0.3069, 0.9962, 0.469], ["O", 0.8871, 0.3387, 0.7207], ["O", 0.7168, 0.8626, 0.2104], ["O", 0.9742, 0.2519, 0.6514], ["O", 0.535, 0.9521, 0.7874], ["O", 0.1445, 0.0504, 0.5124], ["H", 0.1584, 0.0116, 0.208], ["H", 0.7032, 0.7762, 0.224], ["H", 0.3461, 0.4637, 0.2166], ["H", 0.473, 0.5818, 0.2379], ["H", 0.7331, 0.5593, 0.8973], ["H", 0.5608, 0.4211, 0.8752], ["H", 0.7967, 0.4741, 0.8848], ["H", 0.3429, 0.3085, 0.8998]]}, "definitions": "The barrier for holes is the channel's valence edge less the insulator's, and that for electrons is the insulator's conduction edge less the channel's. By our own rule, the glass's valence edge passes over one filled level for every 20 anions, which in oxides usually puts it 0.2 to 0.7 eV under the highest, and with nitrogen can put it further. Its conduction edge passes over up to as many empty levels that are spread over fewer than ten atoms.", "run_times": ["r²SCAN and HSE06 on the channel in our DFT code, 2 runs (3 to 12 atoms): 10 to 58 s each on 16 vCPUs (AMD EPYC).", "melt, quench and vibrations of the glass with PET-MAD, 6 runs (117 atoms): 2,438 to 2,602 s each on 4 vCPUs (AMD EPYC).", "r²SCAN relaxation of the glass in our DFT code, 6 runs (117 atoms): 114 to 294 s each on 16 vCPUs (AMD EPYC, Intel Xeon).", "levels of the glass in our DFT code, once with HSE06 and twice with dielectric-dependent PBE0, 6 runs (117 atoms): 205 to 374 s each on 16 vCPUs (AMD EPYC, Intel Xeon).", "melt and quench of the film with PET-MAD, 16 runs (150 atoms): 1,723 to 2,804 s each on 4 vCPUs (AMD EPYC).", "relaxation of the sheet on the film with PET-MAD and D3, 16 runs (186 atoms): 234 to 992 s each on 4 vCPUs (AMD EPYC, Intel Xeon).", "r²SCAN+rVV10 relaxation of the stack in our DFT code, 16 runs (186 atoms): 71 to 304 s each on 16 vCPUs (AMD EPYC, Intel Xeon)."]}